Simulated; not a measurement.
{"material": "amorphous Al₀.₉B₀.₁O₁.₂₉N₀.₁₄ on GaN", "family": "amorphous insulators on GaN and silicon carbide", "design": {"channel": "GaN", "host": "Al", "guest": "B", "share": 0.1, "nitrogen": 0.1}, "what": "one periodic stack of amorphous Al₀.₉B₀.₁O₁.₂₉N₀.₁₄ and GaN(0001), with two interfaces", "formula": "Al50Ga120B5H18N129O78", "method": "Quenched from the melt with the learned potential PET-MAD, and partly relaxed in r²SCAN with the channel's inner planes held. The barriers use this stack's line-up, HSE06 edges for the channel, and dielectric-dependent PBE0 edges for the vibrating glass. The channel is two mirrored halves, whose backs are capped with hydrogen and face each other across a gap.", "check_against_measurements": {"summary": "Barriers for holes were compared with 18 photoemission values from three groups, mostly of simple oxides on GaN. A change of insulator within one group's values was 0.63 eV off, against 1.03 eV for predicting no change, but among the metal oxides alone it was hardly better than predicting no change. Barriers for electrons failed the same check (1.6 eV off, no better than no change), and oxynitrides, the interface's own dipole and the other properties are unchecked.", "properties": {"barrier for holes": {"bar": "missed, with an error in a change of 0.63 eV, where 0.5 was allowed and predicting no change gives 1.03", "least_change_taken_as_resolved": "0.65 eV"}}, "failed": {"barrier for electrons": "an error in a change of 1.63 eV, against a bar of 0.50 and 1.60 for predicting no change"}}, "known_limit": "Against 12 measured cases on GaN and SiC, ten of this method's conduction edges were within about 0.8 eV, as often high as low. MgO's was about 3 eV too low, and that of an oxide of Al and Ti 1.5 eV too high. So a change in the barrier for electrons between insulators was no better than predicting none.", "caveats": ["By our own rule, a cell is partly crystallised if its cations' strongest Bragg peak is over half a perfect crystal's. Glassy ones have 0.15 to 0.4 of it, and some lie between.", "The hybrid's gaps of these glasses can miss those of real films by about 2 eV either way. Silica's is 9.9 eV against a measured 8.9 (Afanas'ev and Stesmans, 2000), and MgO's barriers on GaN are 2.3 eV for holes and 0.1 for electrons, against a measured 1.2 and 2.8 (Supardan and colleagues, 2019)."], "against_photoemission": "This very pair wasn't compared. In the check's Al₂O₃ on GaN, the insulator's conduction edge over the channel's valence edge is 0.13 eV above the median of 3 series of measurements (whose values span 0.8 eV), and the barrier for holes is within 0.1 eV of the median of 2 series of measurements (whose values span 0.8 eV). Nitrogen moves the valence edge, and this design may miss by another amount.", "quench_ps": 13.8, "partly_crystallised": false, "strongest_bragg_peak_of_the_cations": 0.191, "barriers_ev": {"electrons": 2.449, "holes": 1.158}, "r2scan_gap_at_one_k_point_ev": 1.609, "largest_force_left_ev_angstrom": 0.186, "structure_from_learned_potential": {"lattice_angstrom": [[9.567, 5.524, 0.0], [-9.567, 5.524, 0.0], [0.0, 0.0, 47.26]], "sites_fractional": [["Ga", 0.017, 0.5077, 0.5948], ["Ga", 0.1743, 0.834, 0.5914], ["Ga", 0.0074, 0.0042, 0.5931], ["Ga", 0.1797, 0.342, 0.5958], ["Ga", 0.3429, 0.6674, 0.5917], ["Ga", 0.3418, 0.1691, 0.5942], ["Ga", 0.5072, 0.5033, 0.5941], ["Ga", 0.675, 0.8349, 0.5911], ["Ga", 0.5089, 0.0028, 0.592], ["Ga", 0.6787, 0.3437, 0.5928], ["Ga", 0.8402, 0.672, 0.5919], ["Ga", 0.834, 0.1725, 0.5962], ["N", 0.1772, 0.6706, 0.5791], ["N", 0.3405, 0.0025, 0.58], ["N", 0.174, 0.1715, 0.5816], ["N", 0.3411, 0.5009, 0.579], ["N", 0.5086, 0.8357, 0.5787], ["N", 0.5066, 0.3332, 0.5802], ["N", 0.6731, 0.6688, 0.5786], ["N", 0.8413, 0.0086, 0.5815], ["N", 0.6727, 0.1738, 0.5799], ["N", 0.8484, 0.5087, 0.5797], ["N", 0.0075, 0.8384, 0.5795], ["N", 0.0069, 0.3336, 0.582], ["Ga", 0.1674, 0.6663, 0.5382], ["Ga", 0.3345, 0.0008, 0.5386], ["Ga", 0.168, 0.1683, 0.5394], ["Ga", 0.3342, 0.4995, 0.5385], ["Ga", 0.5005, 0.8331, 0.538], ["Ga", 0.5008, 0.3332, 0.5389], ["Ga", 0.6666, 0.6661, 0.538], ["Ga", 0.8346, 0.0021, 0.539], ["Ga", 0.6679, 0.168, 0.5387], ["Ga", 0.8357, 0.5012, 0.5386], ["Ga", 0.0005, 0.8337, 0.5382], ["Ga", 0.001, 0.3331, 0.5399], ["N", 0.0, 0.5, 0.5252], ["N", 0.1667, 0.8333, 0.5252], ["N", 0.0, 0.0, 0.5252], ["N", 0.1667, 0.3333, 0.5252], ["N", 0.3333, 0.6667, 0.5252], ["N", 0.3333, 0.1667, 0.5252], ["N", 0.5, 0.5, 0.5252], ["N", 0.6667, 0.8333, 0.5252], ["N", 0.5, 0.0, 0.5252], ["N", 0.6667, 0.3333, 0.5252], ["N", 0.8333, 0.6667, 0.5252], ["N", 0.8333, 0.1667, 0.5252], ["Ga", 0.0, 0.5, 0.4838], ["Ga", 0.1667, 0.8333, 0.4838], ["Ga", 0.0, 0.0, 0.4838], ["Ga", 0.1667, 0.3333, 0.4838], ["Ga", 0.3333, 0.6667, 0.4838], ["Ga", 0.3333, 0.1667, 0.4838], ["Ga", 0.5, 0.5, 0.4838], ["Ga", 0.6667, 0.8333, 0.4838], ["Ga", 0.5, 0.0, 0.4838], ["Ga", 0.6667, 0.3333, 0.4838], ["Ga", 0.8333, 0.6667, 0.4838], ["Ga", 0.8333, 0.1667, 0.4838], ["N", 0.1667, 0.6667, 0.4702], ["N", 0.3333, 1.0, 0.4702], ["N", 0.1667, 0.1667, 0.4702], ["N", 0.3333, 0.5, 0.4702], ["N", 0.5, 0.8333, 0.4702], ["N", 0.5, 0.3333, 0.4702], ["N", 0.6667, 0.6667, 0.4702], ["N", 0.8333, 1.0, 0.4702], ["N", 0.6667, 0.1667, 0.4702], ["N", 0.8333, 0.5, 0.4702], ["N", 0.0, 0.8333, 0.4702], ["N", 1.0, 0.3333, 0.4702], ["Ga", 0.1667, 0.6667, 0.4288], ["Ga", 0.3333, 1.0, 0.4288], ["Ga", 0.1667, 0.1667, 0.4288], ["Ga", 0.3333, 0.5, 0.4288], ["Ga", 0.5, 0.8333, 0.4288], ["Ga", 0.5, 0.3333, 0.4288], ["Ga", 0.6667, 0.6667, 0.4288], ["Ga", 0.8333, 1.0, 0.4288], ["Ga", 0.6667, 0.1667, 0.4288], ["Ga", 0.8333, 0.5, 0.4288], ["Ga", 0.0, 0.8333, 0.4288], ["Ga", 1.0, 0.3333, 0.4288], ["N", 0.0, 0.5, 0.4153], ["N", 0.1667, 0.8333, 0.4153], ["N", 0.0, 0.0, 0.4153], ["N", 0.1667, 0.3333, 0.4153], ["N", 0.3333, 0.6667, 0.4153], ["N", 0.3333, 0.1667, 0.4153], ["N", 0.5, 0.5, 0.4153], ["N", 0.6667, 0.8333, 0.4153], ["N", 0.5, 0.0, 0.4153], ["N", 0.6667, 0.3333, 0.4153], ["N", 0.8333, 0.6667, 0.4153], ["N", 0.8333, 0.1667, 0.4153], ["Ga", 0.0, 0.5, 0.3739], ["Ga", 0.1667, 0.8333, 0.3739], ["Ga", 0.0, 0.0, 0.3739], ["Ga", 0.1667, 0.3333, 0.3739], ["Ga", 0.3333, 0.6667, 0.3739], ["Ga", 0.3333, 0.1667, 0.3739], ["Ga", 0.5, 0.5, 0.3739], ["Ga", 0.6667, 0.8333, 0.3739], ["Ga", 0.5, 0.0, 0.3739], ["Ga", 0.6667, 0.3333, 0.3739], ["Ga", 0.8333, 0.6667, 0.3739], ["Ga", 0.8333, 0.1667, 0.3739], ["N", 0.1667, 0.6667, 0.3603], ["N", 0.3333, 1.0, 0.3603], ["N", 0.1667, 0.1667, 0.3603], ["N", 0.3333, 0.5, 0.3603], ["N", 0.5, 0.8333, 0.3603], ["N", 0.5, 0.3333, 0.3603], ["N", 0.6667, 0.6667, 0.3603], ["N", 0.8333, 1.0, 0.3603], ["N", 0.6667, 0.1667, 0.3603], ["N", 0.8333, 0.5, 0.3603], ["N", 0.0, 0.8333, 0.3603], ["N", 1.0, 0.3333, 0.3603], ["H", 0.3333, 1.0, 0.3387], ["H", 0.1667, 0.1667, 0.3387], ["H", 0.3333, 0.5, 0.3387], ["H", 0.5, 0.8333, 0.3387], ["H", 0.6667, 0.6667, 0.3387], ["H", 0.6667, 0.1667, 0.3387], ["H", 0.8333, 0.5, 0.3387], ["H", 0.0, 0.8333, 0.3387], ["H", 1.0, 0.3333, 0.3387], ["Ga", 0.9918, 0.492, 0.9972], ["Ga", 0.1592, 0.8283, 0.0005], ["Ga", 0.9951, 0.995, 0.0027], ["Ga", 0.159, 0.3284, 0.9981], ["Ga", 0.3261, 0.6643, 0.9983], ["Ga", 0.3275, 0.1698, 0.0004], ["Ga", 0.497, 0.494, 0.0019], ["Ga", 0.6591, 0.8286, 0.0036], ["Ga", 0.4902, 0.9969, 0.9977], ["Ga", 0.6594, 0.3274, 0.9988], ["Ga", 0.8272, 0.6608, 0.0025], ["Ga", 0.8295, 0.1638, 0.0017], ["N", 0.1568, 0.6603, 0.0129], ["N", 0.3258, 0.9994, 0.0125], ["N", 0.1589, 0.1643, 0.0139], ["N", 0.3277, 0.4963, 0.0116], ["N", 0.4928, 0.8328, 0.0132], ["N", 0.4963, 0.3291, 0.015], ["N", 0.6609, 0.6628, 0.0154], ["N", 0.8281, 0.9963, 0.0148], ["N", 0.6597, 0.1601, 0.0124], ["N", 0.8267, 0.4928, 0.0129], ["N", 0.9956, 0.8287, 0.0147], ["N", 0.9967, 0.3301, 0.0137], ["Ga", 0.1648, 0.6651, 0.0543], ["Ga", 0.3327, 0.0002, 0.0544], ["Ga", 0.1663, 0.1674, 0.0551], ["Ga", 0.3321, 0.4996, 0.0541], ["Ga", 0.4981, 0.8336, 0.0548], ["Ga", 0.5002, 0.3328, 0.0555], ["Ga", 0.6661, 0.6659, 0.056], ["Ga", 0.8331, 0.0001, 0.0558], ["Ga", 0.6652, 0.1657, 0.0544], ["Ga", 0.8329, 0.4981, 0.0544], ["Ga", 0.0002, 0.8327, 0.0557], ["Ga", 0.0005, 0.3338, 0.0547], ["N", 0.0, 0.5, 0.0685], ["N", 0.1667, 0.8333, 0.0685], ["N", 0.0, 0.0, 0.0685], ["N", 0.1667, 0.3333, 0.0685], ["N", 0.3333, 0.6667, 0.0685], ["N", 0.3333, 0.1667, 0.0685], ["N", 0.5, 0.5, 0.0685], ["N", 0.6667, 0.8333, 0.0685], ["N", 0.5, 0.0, 0.0685], ["N", 0.6667, 0.3333, 0.0685], ["N", 0.8333, 0.6667, 0.0685], ["N", 0.8333, 0.1667, 0.0685], ["Ga", 0.0, 0.5, 0.1099], ["Ga", 0.1667, 0.8333, 0.1099], ["Ga", 0.0, 0.0, 0.1099], ["Ga", 0.1667, 0.3333, 0.1099], ["Ga", 0.3333, 0.6667, 0.1099], ["Ga", 0.3333, 0.1667, 0.1099], ["Ga", 0.5, 0.5, 0.1099], ["Ga", 0.6667, 0.8333, 0.1099], ["Ga", 0.5, 0.0, 0.1099], ["Ga", 0.6667, 0.3333, 0.1099], ["Ga", 0.8333, 0.6667, 0.1099], ["Ga", 0.8333, 0.1667, 0.1099], ["N", 0.1667, 0.6667, 0.1235], ["N", 0.3333, 1.0, 0.1235], ["N", 0.1667, 0.1667, 0.1235], ["N", 0.3333, 0.5, 0.1235], ["N", 0.5, 0.8333, 0.1235], ["N", 0.5, 0.3333, 0.1235], ["N", 0.6667, 0.6667, 0.1235], ["N", 0.8333, 1.0, 0.1235], ["N", 0.6667, 0.1667, 0.1235], ["N", 0.8333, 0.5, 0.1235], ["N", 0.0, 0.8333, 0.1235], ["N", 1.0, 0.3333, 0.1235], ["Ga", 0.1667, 0.6667, 0.1649], ["Ga", 0.3333, 1.0, 0.1649], ["Ga", 0.1667, 0.1667, 0.1649], ["Ga", 0.3333, 0.5, 0.1649], ["Ga", 0.5, 0.8333, 0.1649], ["Ga", 0.5, 0.3333, 0.1649], ["Ga", 0.6667, 0.6667, 0.1649], ["Ga", 0.8333, 1.0, 0.1649], ["Ga", 0.6667, 0.1667, 0.1649], ["Ga", 0.8333, 0.5, 0.1649], ["Ga", 0.0, 0.8333, 0.1649], ["Ga", 1.0, 0.3333, 0.1649], ["N", 0.0, 0.5, 0.1784], ["N", 0.1667, 0.8333, 0.1784], ["N", 0.0, 0.0, 0.1784], ["N", 0.1667, 0.3333, 0.1784], ["N", 0.3333, 0.6667, 0.1784], ["N", 0.3333, 0.1667, 0.1784], ["N", 0.5, 0.5, 0.1784], ["N", 0.6667, 0.8333, 0.1784], ["N", 0.5, 0.0, 0.1784], ["N", 0.6667, 0.3333, 0.1784], ["N", 0.8333, 0.6667, 0.1784], ["N", 0.8333, 0.1667, 0.1784], ["Ga", 0.0, 0.5, 0.2198], ["Ga", 0.1667, 0.8333, 0.2198], ["Ga", 0.0, 0.0, 0.2198], ["Ga", 0.1667, 0.3333, 0.2198], ["Ga", 0.3333, 0.6667, 0.2198], ["Ga", 0.3333, 0.1667, 0.2198], ["Ga", 0.5, 0.5, 0.2198], ["Ga", 0.6667, 0.8333, 0.2198], ["Ga", 0.5, 0.0, 0.2198], ["Ga", 0.6667, 0.3333, 0.2198], ["Ga", 0.8333, 0.6667, 0.2198], ["Ga", 0.8333, 0.1667, 0.2198], ["N", 0.1667, 0.6667, 0.2334], ["N", 0.3333, 1.0, 0.2334], ["N", 0.1667, 0.1667, 0.2334], ["N", 0.3333, 0.5, 0.2334], ["N", 0.5, 0.8333, 0.2334], ["N", 0.5, 0.3333, 0.2334], ["N", 0.6667, 0.6667, 0.2334], ["N", 0.8333, 1.0, 0.2334], ["N", 0.6667, 0.1667, 0.2334], ["N", 0.8333, 0.5, 0.2334], ["N", 0.0, 0.8333, 0.2334], ["N", 1.0, 0.3333, 0.2334], ["H", 0.3333, 1.0, 0.2549], ["H", 0.1667, 0.1667, 0.2549], ["H", 0.3333, 0.5, 0.2549], ["H", 0.5, 0.8333, 0.2549], ["H", 0.6667, 0.6667, 0.2549], ["H", 0.6667, 0.1667, 0.2549], ["H", 0.8333, 0.5, 0.2549], ["H", 0.0, 0.8333, 0.2549], ["H", 1.0, 0.3333, 0.2549], ["O", 0.0287, 0.8575, 0.7291], ["Al", 0.7144, 0.9427, 0.6943], ["O", 0.1414, 0.9706, 0.879], ["O", 0.7854, 0.1243, 0.6878], ["Al", 0.7701, 0.097, 0.8993], ["O", 0.5314, 0.5421, 0.8654], ["Al", 0.9888, 0.8248, 0.9476], ["Al", 0.2051, 0.9572, 0.7169], ["Al", 0.3818, 0.4247, 0.6547], ["O", 0.8204, 0.685, 0.6317], ["O", 0.698, 0.514, 0.683], ["O", 0.0841, 0.3678, 0.7857], ["O", 0.7323, 0.3984, 0.6312], ["O", 0.3651, 0.6709, 0.6304], ["Al", 0.8344, 0.8387, 0.647], ["O", 0.0211, 0.1408, 0.8228], ["Al", 0.5875, 0.7412, 0.7416], ["O", 0.9755, 0.97, 0.9632], ["O", 0.8441, 0.143, 0.9622], ["Al", 0.9705, 0.307, 0.9448], ["O", 0.9181, 0.7984, 0.9147], ["O", 0.5295, 0.3292, 0.822], ["O", 0.0606, 0.3875, 0.8504], ["O", 0.2255, 0.6694, 0.6748], ["Al", 0.9343, 0.2875, 0.6983], ["B", 0.3082, 0.6949, 0.8958], ["Al", 0.5304, 0.1694, 0.7458], ["Al", 0.6319, 0.7049, 0.8473], ["Al", 0.8679, 0.5517, 0.6948], ["O", 0.7285, 0.2213, 0.7473], ["O", 0.6217, 0.6705, 0.9145], ["Al", 0.7505, 0.7392, 0.7942], ["Al", 0.3935, 0.1658, 0.6684], ["O", 0.547, 0.015, 0.8268], ["Al", 0.3727, 0.5362, 0.7175], ["Al", 0.668, 0.1608, 0.8064], ["N", 0.4049, 0.706, 0.7303], ["O", 0.0978, 0.3401, 0.6823], ["O", 0.1265, 0.3109, 0.9577], ["N", 0.378, 0.3099, 0.684], ["Al", 0.5172, 0.8176, 0.6427], ["O", 0.1534, 0.593, 0.8205], ["O", 0.6145, 0.7578, 0.7781], ["Al", 0.37, 0.7829, 0.6971], ["O", 0.6085, 0.2896, 0.9616], ["O", 0.0299, 0.1026, 0.8735], ["Al", 0.2374, 0.5194, 0.8451], ["O", 0.3274, 0.2391, 0.9647], ["O", 0.8019, 0.1979, 0.6351], ["O", 0.9623, 0.4429, 0.9602], ["Al", 0.5509, 0.4262, 0.7068], ["Al", 0.9857, 0.4414, 0.8103], ["Al", 0.6717, 0.6685, 0.9505], ["Al", 0.6916, 0.0437, 0.7509], ["O", 0.4645, 0.2239, 0.918], ["O", 0.8302, 0.8784, 0.6829], ["Al", 0.9882, 0.6928, 0.7584], ["O", 0.7954, 0.9653, 0.9153], ["O", 0.694, 0.0306, 0.7877], ["Al", 0.158, 0.9749, 0.6459], ["O", 0.5499, 0.5763, 0.7234], ["Al", 0.8855, 0.0044, 0.8458], ["N", 0.0434, 0.5124, 0.635], ["Al", 0.3494, 0.8221, 0.7509], ["O", 0.6513, 0.6107, 0.8192], ["O", 0.5113, 0.9945, 0.744], ["O", 0.1449, 0.1583, 0.7784], ["O", 0.816, 0.1055, 0.863], ["O", 0.5351, 0.9786, 0.6294], ["O", 0.2814, 0.851, 0.7175], ["Al", 0.7858, 0.8127, 0.9006], ["O", 0.445, 0.99, 0.9582], ["O", 0.139, 0.1156, 0.9166], ["O", 0.2983, 0.8616, 0.8356], ["N", 0.7459, 0.923, 0.7316], ["O", 0.9414, 0.2578, 0.908], ["O", 0.8321, 0.6832, 0.9635], ["Al", 0.6877, 0.5197, 0.6456], ["O", 0.8533, 0.9013, 0.8128], ["N", 0.5271, 0.4918, 0.6323], ["O", 0.9815, 0.6951, 0.6755], ["O", 0.6847, 0.8381, 0.6315], ["Al", 0.2216, 0.9726, 0.8481], ["O", 0.0027, 0.9707, 0.6338], ["O", 0.1459, 0.8285, 0.9593], ["Al", 0.9912, 0.2451, 0.872], ["N", 0.5436, 0.8856, 0.6785], ["Al", 0.2286, 0.2589, 0.9373], ["O", 0.6369, 0.1001, 0.9142], ["Al", 0.5604, 0.8629, 0.8029], ["O", 0.3194, 0.6933, 0.9613], ["Al", 0.8539, 0.4013, 0.7502], ["Al", 0.1647, 0.285, 0.8072], ["Al", 0.2031, 0.5105, 0.6563], ["Al", 0.4513, 0.5437, 0.8974], ["O", 0.4027, 0.0859, 0.8517], ["Al", 0.0332, 0.0099, 0.8014], ["Al", 0.9273, 0.9349, 0.7178], ["O", 0.7821, 0.8344, 0.8646], ["B", 0.0478, 0.3558, 0.7592], ["Al", 0.1934, 0.2645, 0.6991], ["O", 0.3261, 0.1062, 0.738], ["O", 0.8785, 0.7406, 0.7743], ["B", 0.4275, 0.9934, 0.8389], ["O", 0.273, 0.3591, 0.7319], ["N", 0.3084, 0.4238, 0.8259], ["O", 0.5403, 0.7774, 0.8344], ["O", 0.5469, 0.1959, 0.7849], ["Al", 0.0993, 0.6819, 0.6541], ["O", 0.6829, 0.8252, 0.9643], ["O", 0.2266, 0.3824, 0.6342], ["Al", 0.8675, 0.3745, 0.6458], ["O", 0.354, 0.534, 0.6795], ["B", 0.4989, 0.2838, 0.7955], ["O", 0.3093, 0.1296, 0.6331], ["O", 0.9402, 0.5118, 0.7796], ["O", 0.1626, 0.8303, 0.6312], ["O", 0.1335, 0.9522, 0.8169], ["O", 0.5482, 0.1692, 0.6706], ["O", 0.3738, 0.405, 0.9211], ["Al", 0.8284, 0.9832, 0.9516], ["Al", 0.2384, 0.7584, 0.8041], ["N", 0.3222, 0.5984, 0.8819], ["O", 0.8761, 0.3989, 0.6832], ["Al", 0.3015, 0.8246, 0.9463], ["B", 0.1084, 0.0616, 0.8903], ["O", 0.8941, 0.5569, 0.731], ["O", 0.3967, 0.8063, 0.7867], ["O", 0.2971, 0.7885, 0.9093], ["O", 0.2305, 0.0093, 0.68], ["Al", 0.5432, 0.1454, 0.9352], ["Al", 0.6366, 0.0857, 0.6603], ["Al", 0.4871, 0.3421, 0.9441], ["N", 0.9882, 0.3491, 0.7353], ["Al", 0.4852, 0.4542, 0.8307], ["O", 0.1706, 0.7667, 0.7695], ["O", 0.4249, 0.3208, 0.7779], ["O", 0.5875, 0.3306, 0.7296], ["Al", 0.2889, 0.2297, 0.7545], ["O", 0.5499, 0.5063, 0.9638], ["O", 0.8224, 0.3011, 0.8155], ["O", 0.0676, 0.1027, 0.7114]]}, "structure_after_r2scan": {"lattice_angstrom": [[9.567, 5.524, 0.0], [-9.567, 5.524, 0.0], [0.0, 0.0, 47.26]], "sites_fractional": [["Ga", 0.0121, 0.507, 0.5953], ["Ga", 0.17, 0.8333, 0.5921], ["Ga", 0.0026, 0.0042, 0.5933], ["Ga", 0.1766, 0.3426, 0.5958], ["Ga", 0.3387, 0.667, 0.5918], ["Ga", 0.3374, 0.1683, 0.5944], ["Ga", 0.5044, 0.5034, 0.5946], ["Ga", 0.6697, 0.8344, 0.5914], ["Ga", 0.5057, 0.0033, 0.5919], ["Ga", 0.6754, 0.3435, 0.5935], ["Ga", 0.8367, 0.6723, 0.5926], ["Ga", 0.831, 0.1735, 0.5963], ["N", 0.173, 0.6703, 0.5794], ["N", 0.3364, 0.0015, 0.5802], ["N", 0.1703, 0.1714, 0.5816], ["N", 0.3388, 0.5014, 0.579], ["N", 0.5048, 0.8357, 0.5786], ["N", 0.5036, 0.3327, 0.5805], ["N", 0.6705, 0.6694, 0.5788], ["N", 0.837, 0.0082, 0.5815], ["N", 0.6699, 0.1743, 0.5799], ["N", 0.8444, 0.5089, 0.58], ["N", 0.004, 0.8386, 0.5797], ["N", 0.0042, 0.3343, 0.5819], ["Ga", 0.1669, 0.6664, 0.5384], ["Ga", 0.3339, 0.0006, 0.5388], ["Ga", 0.1675, 0.1683, 0.5395], ["Ga", 0.3341, 0.4996, 0.5386], ["Ga", 0.5002, 0.8331, 0.538], ["Ga", 0.5005, 0.3332, 0.5392], ["Ga", 0.6664, 0.6661, 0.5382], ["Ga", 0.834, 0.0021, 0.5392], ["Ga", 0.6676, 0.1683, 0.5388], ["Ga", 0.8353, 0.5013, 0.5389], ["Ga", 0.0, 0.8336, 0.5385], ["Ga", 0.0007, 0.3333, 0.54], ["N", 0.0, 0.5, 0.5252], ["N", 0.1667, 0.8333, 0.5252], ["N", 0.0, 0.0, 0.5252], ["N", 0.1667, 0.3333, 0.5252], ["N", 0.3333, 0.6667, 0.5252], ["N", 0.3333, 0.1667, 0.5252], ["N", 0.5, 0.5, 0.5252], ["N", 0.6667, 0.8333, 0.5252], ["N", 0.5, 0.0, 0.5252], ["N", 0.6667, 0.3333, 0.5252], ["N", 0.8333, 0.6667, 0.5252], ["N", 0.8333, 0.1667, 0.5252], ["Ga", 0.0, 0.5, 0.4838], ["Ga", 0.1667, 0.8333, 0.4838], ["Ga", 0.0, 0.0, 0.4838], ["Ga", 0.1667, 0.3333, 0.4838], ["Ga", 0.3333, 0.6667, 0.4838], ["Ga", 0.3333, 0.1667, 0.4838], ["Ga", 0.5, 0.5, 0.4838], ["Ga", 0.6667, 0.8333, 0.4838], ["Ga", 0.5, 0.0, 0.4838], ["Ga", 0.6667, 0.3333, 0.4838], ["Ga", 0.8333, 0.6667, 0.4838], ["Ga", 0.8333, 0.1667, 0.4838], ["N", 0.1667, 0.6667, 0.4702], ["N", 0.3333, 1.0, 0.4702], ["N", 0.1667, 0.1667, 0.4702], ["N", 0.3333, 0.5, 0.4702], ["N", 0.5, 0.8333, 0.4702], ["N", 0.5, 0.3333, 0.4702], ["N", 0.6667, 0.6667, 0.4702], ["N", 0.8333, 1.0, 0.4702], ["N", 0.6667, 0.1667, 0.4702], ["N", 0.8333, 0.5, 0.4702], ["N", 0.0, 0.8333, 0.4702], ["N", 1.0, 0.3333, 0.4702], ["Ga", 0.1667, 0.6667, 0.4288], ["Ga", 0.3333, 1.0, 0.4288], ["Ga", 0.1667, 0.1667, 0.4288], ["Ga", 0.3333, 0.5, 0.4288], ["Ga", 0.5, 0.8333, 0.4288], ["Ga", 0.5, 0.3333, 0.4288], ["Ga", 0.6667, 0.6667, 0.4288], ["Ga", 0.8333, 1.0, 0.4288], ["Ga", 0.6667, 0.1667, 0.4288], ["Ga", 0.8333, 0.5, 0.4288], ["Ga", 0.0, 0.8333, 0.4288], ["Ga", 1.0, 0.3333, 0.4288], ["N", 0.0, 0.5, 0.4153], ["N", 0.1667, 0.8333, 0.4153], ["N", 0.0, 0.0, 0.4153], ["N", 0.1667, 0.3333, 0.4153], ["N", 0.3333, 0.6667, 0.4153], ["N", 0.3333, 0.1667, 0.4153], ["N", 0.5, 0.5, 0.4153], ["N", 0.6667, 0.8333, 0.4153], ["N", 0.5, 0.0, 0.4153], ["N", 0.6667, 0.3333, 0.4153], ["N", 0.8333, 0.6667, 0.4153], ["N", 0.8333, 0.1667, 0.4153], ["Ga", 0.0, 0.5, 0.3739], ["Ga", 0.1667, 0.8333, 0.3739], ["Ga", 0.0, 0.0, 0.3739], ["Ga", 0.1667, 0.3333, 0.3739], ["Ga", 0.3333, 0.6667, 0.3739], ["Ga", 0.3333, 0.1667, 0.3739], ["Ga", 0.5, 0.5, 0.3739], ["Ga", 0.6667, 0.8333, 0.3739], ["Ga", 0.5, 0.0, 0.3739], ["Ga", 0.6667, 0.3333, 0.3739], ["Ga", 0.8333, 0.6667, 0.3739], ["Ga", 0.8333, 0.1667, 0.3739], ["N", 0.1667, 0.6667, 0.3603], ["N", 0.3333, 1.0, 0.3603], ["N", 0.1667, 0.1667, 0.3603], ["N", 0.3333, 0.5, 0.3603], ["N", 0.5, 0.8333, 0.3603], ["N", 0.5, 0.3333, 0.3603], ["N", 0.6667, 0.6667, 0.3603], ["N", 0.8333, 1.0, 0.3603], ["N", 0.6667, 0.1667, 0.3603], ["N", 0.8333, 0.5, 0.3603], ["N", 0.0, 0.8333, 0.3603], ["N", 1.0, 0.3333, 0.3603], ["H", 0.3333, 1.0, 0.3387], ["H", 0.1667, 0.1667, 0.3387], ["H", 0.3333, 0.5, 0.3387], ["H", 0.5, 0.8333, 0.3387], ["H", 0.6667, 0.6667, 0.3387], ["H", 0.6667, 0.1667, 0.3387], ["H", 0.8333, 0.5, 0.3387], ["H", 0.0, 0.8333, 0.3387], ["H", 1.0, 0.3333, 0.3387], ["Ga", 0.9923, 0.4918, 0.9974], ["Ga", 0.1606, 0.8289, 0.0005], ["Ga", 0.9968, 0.9954, 0.003], ["Ga", 0.1609, 0.3289, 0.9978], ["Ga", 0.3272, 0.6645, 0.9981], ["Ga", 0.3296, 0.1717, 0.0004], ["Ga", 0.5021, 0.4968, 0.0001], ["Ga", 0.6619, 0.8273, 0.0024], ["Ga", 0.4912, 0.9967, 0.9976], ["Ga", 0.6605, 0.3271, 0.9987], ["Ga", 0.8293, 0.6597, 0.0043], ["Ga", 0.8312, 0.1635, 0.0016], ["N", 0.1581, 0.6609, 0.0129], ["N", 0.3273, 0.0001, 0.0125], ["N", 0.1606, 0.1652, 0.0139], ["N", 0.3311, 0.4971, 0.0109], ["N", 0.4957, 0.8328, 0.0127], ["N", 0.4984, 0.3314, 0.0147], ["N", 0.6623, 0.6627, 0.0155], ["N", 0.8293, 0.9961, 0.0147], ["N", 0.6609, 0.1595, 0.0123], ["N", 0.8276, 0.4903, 0.0137], ["N", 0.9986, 0.8302, 0.0152], ["N", 0.9985, 0.3299, 0.0137], ["Ga", 0.1649, 0.6652, 0.0542], ["Ga", 0.3328, 0.0004, 0.0544], ["Ga", 0.1665, 0.1677, 0.055], ["Ga", 0.3329, 0.4996, 0.0536], ["Ga", 0.4988, 0.8337, 0.0543], ["Ga", 0.5005, 0.3336, 0.0551], ["Ga", 0.6655, 0.6658, 0.056], ["Ga", 0.8328, 0.9999, 0.0556], ["Ga", 0.6653, 0.1656, 0.0542], ["Ga", 0.8329, 0.4972, 0.0547], ["Ga", 0.0008, 0.8333, 0.0559], ["Ga", 0.0007, 0.3337, 0.0546], ["N", 0.0, 0.5, 0.0685], ["N", 0.1667, 0.8333, 0.0685], ["N", 0.0, 0.0, 0.0685], ["N", 0.1667, 0.3333, 0.0685], ["N", 0.3333, 0.6667, 0.0685], ["N", 0.3333, 0.1667, 0.0685], ["N", 0.5, 0.5, 0.0685], ["N", 0.6667, 0.8333, 0.0685], ["N", 0.5, 0.0, 0.0685], ["N", 0.6667, 0.3333, 0.0685], ["N", 0.8333, 0.6667, 0.0685], ["N", 0.8333, 0.1667, 0.0685], ["Ga", 0.0, 0.5, 0.1099], ["Ga", 0.1667, 0.8333, 0.1099], ["Ga", 0.0, 0.0, 0.1099], ["Ga", 0.1667, 0.3333, 0.1099], ["Ga", 0.3333, 0.6667, 0.1099], ["Ga", 0.3333, 0.1667, 0.1099], ["Ga", 0.5, 0.5, 0.1099], ["Ga", 0.6667, 0.8333, 0.1099], ["Ga", 0.5, 0.0, 0.1099], ["Ga", 0.6667, 0.3333, 0.1099], ["Ga", 0.8333, 0.6667, 0.1099], ["Ga", 0.8333, 0.1667, 0.1099], ["N", 0.1667, 0.6667, 0.1235], ["N", 0.3333, 1.0, 0.1235], ["N", 0.1667, 0.1667, 0.1235], ["N", 0.3333, 0.5, 0.1235], ["N", 0.5, 0.8333, 0.1235], ["N", 0.5, 0.3333, 0.1235], ["N", 0.6667, 0.6667, 0.1235], ["N", 0.8333, 1.0, 0.1235], ["N", 0.6667, 0.1667, 0.1235], ["N", 0.8333, 0.5, 0.1235], ["N", 0.0, 0.8333, 0.1235], ["N", 1.0, 0.3333, 0.1235], ["Ga", 0.1667, 0.6667, 0.1649], ["Ga", 0.3333, 1.0, 0.1649], ["Ga", 0.1667, 0.1667, 0.1649], ["Ga", 0.3333, 0.5, 0.1649], ["Ga", 0.5, 0.8333, 0.1649], ["Ga", 0.5, 0.3333, 0.1649], ["Ga", 0.6667, 0.6667, 0.1649], ["Ga", 0.8333, 1.0, 0.1649], ["Ga", 0.6667, 0.1667, 0.1649], ["Ga", 0.8333, 0.5, 0.1649], ["Ga", 0.0, 0.8333, 0.1649], ["Ga", 1.0, 0.3333, 0.1649], ["N", 0.0, 0.5, 0.1784], ["N", 0.1667, 0.8333, 0.1784], ["N", 0.0, 0.0, 0.1784], ["N", 0.1667, 0.3333, 0.1784], ["N", 0.3333, 0.6667, 0.1784], ["N", 0.3333, 0.1667, 0.1784], ["N", 0.5, 0.5, 0.1784], ["N", 0.6667, 0.8333, 0.1784], ["N", 0.5, 0.0, 0.1784], ["N", 0.6667, 0.3333, 0.1784], ["N", 0.8333, 0.6667, 0.1784], ["N", 0.8333, 0.1667, 0.1784], ["Ga", 0.0, 0.5, 0.2198], ["Ga", 0.1667, 0.8333, 0.2198], ["Ga", 0.0, 0.0, 0.2198], ["Ga", 0.1667, 0.3333, 0.2198], ["Ga", 0.3333, 0.6667, 0.2198], ["Ga", 0.3333, 0.1667, 0.2198], ["Ga", 0.5, 0.5, 0.2198], ["Ga", 0.6667, 0.8333, 0.2198], ["Ga", 0.5, 0.0, 0.2198], ["Ga", 0.6667, 0.3333, 0.2198], ["Ga", 0.8333, 0.6667, 0.2198], ["Ga", 0.8333, 0.1667, 0.2198], ["N", 0.1667, 0.6667, 0.2334], ["N", 0.3333, 1.0, 0.2334], ["N", 0.1667, 0.1667, 0.2334], ["N", 0.3333, 0.5, 0.2334], ["N", 0.5, 0.8333, 0.2334], ["N", 0.5, 0.3333, 0.2334], ["N", 0.6667, 0.6667, 0.2334], ["N", 0.8333, 1.0, 0.2334], ["N", 0.6667, 0.1667, 0.2334], ["N", 0.8333, 0.5, 0.2334], ["N", 0.0, 0.8333, 0.2334], ["N", 1.0, 0.3333, 0.2334], ["H", 0.3333, 1.0, 0.2549], ["H", 0.1667, 0.1667, 0.2549], ["H", 0.3333, 0.5, 0.2549], ["H", 0.5, 0.8333, 0.2549], ["H", 0.6667, 0.6667, 0.2549], ["H", 0.6667, 0.1667, 0.2549], ["H", 0.8333, 0.5, 0.2549], ["H", 0.0, 0.8333, 0.2549], ["H", 1.0, 0.3333, 0.2549], ["O", 0.0172, 0.8855, 0.7273], ["Al", 0.6946, 0.9412, 0.6945], ["O", 0.105, 0.945, 0.8815], ["O", 0.7688, 0.1216, 0.687], ["Al", 0.7672, 0.104, 0.8991], ["O", 0.5238, 0.544, 0.8657], ["Al", 0.9853, 0.8216, 0.9489], ["Al", 0.19, 0.953, 0.7172], ["Al", 0.3753, 0.4291, 0.6548], ["O", 0.8131, 0.6861, 0.6323], ["O", 0.6884, 0.5082, 0.6841], ["O", 0.0791, 0.3617, 0.7867], ["O", 0.7286, 0.3999, 0.6319], ["O", 0.3558, 0.6714, 0.6303], ["Al", 0.8224, 0.8388, 0.6473], ["O", 0.013, 0.1342, 0.8223], ["Al", 0.5744, 0.7396, 0.741], ["O", 0.98, 0.971, 0.9635], ["O", 0.846, 0.1424, 0.9621], ["Al", 0.9706, 0.3079, 0.9447], ["O", 0.8622, 0.7751, 0.9215], ["O", 0.5283, 0.3319, 0.8223], ["O", 0.0469, 0.384, 0.8489], ["O", 0.2146, 0.6697, 0.6749], ["Al", 0.9281, 0.2742, 0.6993], ["B", 0.2961, 0.6901, 0.8955], ["Al", 0.5145, 0.1663, 0.7463], ["Al", 0.6221, 0.7056, 0.8471], ["Al", 0.8568, 0.5425, 0.697], ["O", 0.7119, 0.2176, 0.7475], ["O", 0.6026, 0.6747, 0.9141], ["Al", 0.7389, 0.734, 0.7938], ["Al", 0.3801, 0.1662, 0.6685], ["O", 0.5308, 0.037, 0.8323], ["Al", 0.3601, 0.5358, 0.7176], ["Al", 0.6488, 0.1574, 0.8084], ["N", 0.3902, 0.7038, 0.731], ["O", 0.0924, 0.3542, 0.6817], ["O", 0.1253, 0.3096, 0.9577], ["N", 0.3643, 0.3102, 0.6839], ["Al", 0.5058, 0.8177, 0.643], ["O", 0.1482, 0.5917, 0.8212], ["O", 0.6002, 0.7491, 0.7776], ["Al", 0.3548, 0.7806, 0.6979], ["O", 0.6066, 0.2875, 0.9617], ["O", 0.0331, 0.1095, 0.8731], ["Al", 0.2286, 0.5156, 0.8449], ["O", 0.3291, 0.2443, 0.965], ["O", 0.7964, 0.1989, 0.6347], ["O", 0.9623, 0.4428, 0.9605], ["Al", 0.5378, 0.4251, 0.7069], ["Al", 0.9794, 0.4291, 0.8131], ["Al", 0.6959, 0.6731, 0.947], ["Al", 0.6719, 0.0405, 0.7518], ["O", 0.4596, 0.2227, 0.9182], ["O", 0.8108, 0.8779, 0.6827], ["Al", 0.9718, 0.6657, 0.764], ["O", 0.7956, 0.9741, 0.9148], ["O", 0.6667, 0.0232, 0.789], ["Al", 0.1462, 0.9732, 0.6463], ["O", 0.538, 0.5762, 0.7231], ["Al", 0.876, 0.0038, 0.8448], ["N", 0.0347, 0.5117, 0.6353], ["Al", 0.3327, 0.8185, 0.7517], ["O", 0.6391, 0.6098, 0.8192], ["O", 0.4925, 0.9911, 0.7443], ["O", 0.1319, 0.1479, 0.7776], ["O", 0.8136, 0.1071, 0.8632], ["O", 0.528, 0.9798, 0.6294], ["O", 0.2608, 0.8431, 0.7184], ["Al", 0.7618, 0.8148, 0.9001], ["O", 0.4431, 0.9889, 0.9583], ["O", 0.1299, 0.1096, 0.9174], ["O", 0.2824, 0.8647, 0.8373], ["N", 0.7278, 0.9236, 0.7319], ["O", 0.9397, 0.2623, 0.9077], ["O", 0.843, 0.6759, 0.9661], ["Al", 0.683, 0.5196, 0.6467], ["O", 0.8326, 0.8999, 0.8114], ["N", 0.5224, 0.4915, 0.6328], ["O", 0.967, 0.6854, 0.677], ["O", 0.6731, 0.8366, 0.6315], ["Al", 0.1853, 0.9545, 0.8492], ["O", 0.9917, 0.9697, 0.6339], ["O", 0.1454, 0.8296, 0.9589], ["Al", 0.9884, 0.2455, 0.8718], ["N", 0.5259, 0.8846, 0.6787], ["Al", 0.2265, 0.2565, 0.9372], ["O", 0.6323, 0.1012, 0.9142], ["Al", 0.5485, 0.8497, 0.8017], ["O", 0.317, 0.6934, 0.9612], ["Al", 0.8482, 0.3904, 0.7519], ["Al", 0.1611, 0.2768, 0.8072], ["Al", 0.1923, 0.5103, 0.6568], ["Al", 0.4408, 0.5434, 0.8976], ["O", 0.3585, 0.0909, 0.8512], ["Al", 0.0144, 0.9993, 0.8], ["Al", 0.9111, 0.9499, 0.7166], ["O", 0.7757, 0.8351, 0.8641], ["B", 0.0408, 0.3474, 0.7603], ["Al", 0.1814, 0.2708, 0.6982], ["O", 0.3111, 0.1023, 0.7379], ["O", 0.871, 0.7341, 0.7755], ["B", 0.4038, 0.0078, 0.8407], ["O", 0.2619, 0.3567, 0.7318], ["N", 0.2987, 0.4165, 0.8272], ["O", 0.5334, 0.7828, 0.8348], ["O", 0.5301, 0.1913, 0.7852], ["Al", 0.0857, 0.679, 0.6549], ["O", 0.6948, 0.8234, 0.9638], ["O", 0.2205, 0.3846, 0.6341], ["Al", 0.8611, 0.3723, 0.6472], ["O", 0.3472, 0.5373, 0.6796], ["B", 0.4862, 0.2811, 0.7963], ["O", 0.2978, 0.1259, 0.633], ["O", 0.9332, 0.5014, 0.7817], ["O", 0.1487, 0.8271, 0.6319], ["O", 0.0943, 0.9266, 0.8184], ["O", 0.5349, 0.1699, 0.6701], ["O", 0.3685, 0.4029, 0.921], ["Al", 0.8338, 0.9843, 0.9509], ["Al", 0.2295, 0.7592, 0.806], ["N", 0.307, 0.5907, 0.882], ["O", 0.8677, 0.392, 0.6848], ["Al", 0.3001, 0.8243, 0.946], ["B", 0.0951, 0.0558, 0.891], ["O", 0.8835, 0.548, 0.7334], ["O", 0.3852, 0.8069, 0.7877], ["O", 0.2886, 0.7862, 0.909], ["O", 0.2166, 0.0117, 0.6806], ["Al", 0.5389, 0.1452, 0.9355], ["Al", 0.6239, 0.0863, 0.6605], ["Al", 0.4874, 0.3451, 0.9437], ["N", 0.9775, 0.3397, 0.7367], ["Al", 0.4768, 0.4511, 0.8317], ["O", 0.1571, 0.7619, 0.7713], ["O", 0.4052, 0.3148, 0.78], ["O", 0.5629, 0.3254, 0.7305], ["Al", 0.2789, 0.2276, 0.7545], ["O", 0.5636, 0.5129, 0.962], ["O", 0.8112, 0.292, 0.8152], ["O", 0.0221, 0.1267, 0.7078]]}, "definitions": "The barrier for holes is the channel's valence edge less the insulator's, and that for electrons is the insulator's conduction edge less the channel's. By our own rule, the glass's valence edge passes over one filled level for every 20 anions, which in oxides usually puts it 0.2 to 0.7 eV under the highest, and with nitrogen can put it further. Its conduction edge passes over up to as many empty levels that are spread over fewer than ten atoms.", "run_times": ["r²SCAN and HSE06 on the channel's crystal (4 atoms): 11 s on 16 vCPUs (Intel Xeon).", "melt, quench and vibrations of the glass with PET-MAD, 6 runs (124 atoms): 2,719 to 2,850 s each on 4 vCPUs (AMD EPYC).", "r²SCAN relaxation of the glass in the DFT code, 6 runs (124 atoms): 124 to 385 s each on 16 vCPUs (AMD EPYC, Intel Xeon).", "levels of the glass in the DFT code, once with HSE06 and twice with dielectric-dependent PBE0, 6 runs (124 atoms): 213 to 291 s each on 16 vCPUs (Intel Xeon).", "melt and quench of the insulator on the channel with PET-MAD, 10 runs (310 atoms): 1,317 to 3,810 s each on 16 vCPUs (AMD EPYC, Intel Xeon).", "r²SCAN relaxation of the stack in the DFT code, 10 runs (400 atoms): 269 to 1,374 s each on 16 vCPUs (AMD EPYC, Intel Xeon)."]}